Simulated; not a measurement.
{"formula": "Ba5Bi3", "space_group": "P6_3/mcm", "property": "electric field gradients and quadrupole couplings", "method": {"name": "r²SCAN+rVV10", "program": "dft", "known_error": "In our tests on 74 crystals, none a known magnet or with a U, 83 quadrupole couplings lay typically 10% from the measured ones, but small ones can be far off, and in four salts with nearly degenerate d orbitals Fe's Mössbauer splittings were mostly 1.6 to 3 times too large."}, "notes": ["The gradients are for atoms at rest. Vzz is the tensor's principal value of largest size. A coupling is the size of eQVzz/h, for the isotope's tabulated quadrupole moment Q (Stone, IAEA, INDC(NDS)-0833, 2021, and for Bi arXiv:2503.19488). A site's number counts its element's sites in the structure's order. The gradients are calculated with harder PAW data than usual, which can change the gradients at elements other than Bi by about a tenth.", "Spin–orbit coupling is left out, which can move the gradients at and beside Bi. In our tests it moved some heavy elements' by next to nothing, and Bi's in Bi₂Se₃ by over half.", "The gradients are those of the magnetic state, whose order, uneven filling of the orbitals or slight distortion can give a site a gradient or an asymmetry that the structure's symmetry forbids. Where it makes a site's atoms differ, the largest is given. An NQR line leaves out the hyperfine field of that order, which would split it.", "The remaining notes are on the crystal's structure and ground state.", "Without spin–orbit coupling, the gap in r²SCAN+rVV10 of a compound of Pb, Bi or Po can be far wider than the real one, as it is in PbTe and Bi₂Te₃.", "With spin–orbit coupling a gap in r²SCAN+rVV10 is usually too narrow, so it needn't be nearer the real one than the gap without.", "r²SCAN+rVV10 can choose the wrong magnetic order, or give one to a crystal that really has none."], "values": {"sites": {"Ba1": {"Vzz_1e21_V_per_m2": 4.45, "asymmetry": 0.0, "isotope": "137Ba", "quadrupole_coupling_size_MHz": 25.4, "highest_NQR_line_MHz": 12.7}, "Ba2": {"Vzz_1e21_V_per_m2": -7.78, "asymmetry": 0.34, "isotope": "137Ba", "quadrupole_coupling_size_MHz": 44.4, "highest_NQR_line_MHz": 22.6}, "Bi": {"Vzz_1e21_V_per_m2": 17.3, "asymmetry": 0.31, "Vzz_axis": "along c", "isotope": "209Bi", "quadrupole_coupling_size_MHz": 177, "highest_NQR_line_MHz": 29.3}}}, "structure": {"cell": {"a": 10.194, "c": 7.843}, "sites": [["Ba", "4d", "1/3", "2/3", 0], ["Ba", "6g", 0.2544, 0, 0.25], ["Bi", "6g", 0.6092, 0, 0.25]], "relaxed_in": "r²SCAN+rVV10", "starting_structure": "a calculated one from the Materials Project"}, "ground_state": {"method": "r²SCAN+rVV10", "program": "dft", "energy_above_hull_meV_per_atom": 0, "magnetic_order": "ferromagnetic", "kind_of_order_is_decided_in_this_method": false}, "notes_on_the_results": {"notes": ["By Löwdin's projections, Bi's p orbital along the axis of Vzz holds 1.29 electrons, and the two across it 1.31 each on average. These counts move charge from anions to cations, so they compare only between sites with like neighbours, and to about 0.03 electron. So small an imbalance says little about the gradient."]}, "run_times": {"this_property": ["r²SCAN+rVV10 single point with electric field gradients (16 atoms, 80 k-points, spin-polarised, 800 eV cutoff): 57 s on 16 vCPUs (AMD EPYC).", "r²SCAN+rVV10 single point (16 atoms, 80 k-points, spin-polarised): 77 s on 16 vCPUs (Intel Xeon).", "Together these used 36 vCPU-minutes."]}}